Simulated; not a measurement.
{"material": "amorphous Sr₀.₈Nb₀.₂O₁.₃ on GaN", "family": "amorphous insulators on GaN and silicon carbide", "design": {"channel": "GaN", "host": "Sr", "guest": "Nb", "share": 0.2, "nitrogen": 0}, "what": "one periodic stack of amorphous Sr₀.₈Nb₀.₂O₁.₃ and GaN(0001), with two interfaces", "formula": "Ga120Nb10Sr40H18N120O74", "method": "Quenched from the melt with the learned potential PET-MAD, and partly relaxed in r²SCAN with the channel's inner planes held. The barriers use this stack's line-up, HSE06 edges for the channel, and dielectric-dependent PBE0 edges for the vibrating glass. The channel is two mirrored halves, whose backs are capped with hydrogen and face each other across a gap.", "check_against_measurements": {"summary": "Barriers for holes were compared with 18 photoemission values from three groups, mostly of simple oxides on GaN. A change of insulator within one group's values was 0.63 eV off, against 1.03 eV for predicting no change, but among the metal oxides alone it was hardly better than predicting no change. Barriers for electrons failed the same check (1.6 eV off, no better than no change), and oxynitrides, the interface's own dipole and the other properties are unchecked.", "properties": {"barrier for holes": {"bar": "missed, with an error in a change of 0.63 eV, where 0.5 was allowed and predicting no change gives 1.03", "least_change_taken_as_resolved": "0.65 eV"}}, "failed": {"barrier for electrons": "an error in a change of 1.63 eV, against a bar of 0.50 and 1.60 for predicting no change"}}, "known_limit": "Against 12 measured cases on GaN and SiC, ten of this method's conduction edges were within about 0.8 eV, as often high as low. MgO's was about 3 eV too low, and that of an oxide of Al and Ti 1.5 eV too high. So a change in the barrier for electrons between insulators was no better than predicting none.", "caveats": ["By our own rule, a cell is partly crystallised if its cations' strongest Bragg peak is over half a perfect crystal's. Glassy ones have 0.15 to 0.4 of it, and some lie between.", "The hybrid's gaps of these glasses can miss those of real films by about 2 eV either way. Silica's is 9.9 eV against a measured 8.9 (Afanas'ev and Stesmans, 2000), and MgO's barriers on GaN are 2.3 eV for holes and 0.1 for electrons, against a measured 1.2 and 2.8 (Supardan and colleagues, 2019)."], "quench_ps": 13.8, "partly_crystallised": false, "strongest_bragg_peak_of_the_cations": 0.274, "barriers_ev": {"electrons": 1.778, "holes": 0.099}, "r2scan_gap_at_one_k_point_ev": 0.982, "largest_force_left_ev_angstrom": 0.161, "structure_from_learned_potential": {"lattice_angstrom": [[9.567, 5.524, 0.0], [-9.567, 5.524, 0.0], [0.0, 0.0, 54.75]], "sites_fractional": [["Ga", 0.9992, 0.5003, 0.5042], ["Ga", 0.1674, 0.8414, 0.5124], ["Ga", 0.9944, 0.9916, 0.5138], ["Ga", 0.1708, 0.3342, 0.5143], ["Ga", 0.3301, 0.6637, 0.5149], ["Ga", 0.3345, 0.1646, 0.5074], ["Ga", 0.5068, 0.5077, 0.5158], ["Ga", 0.6692, 0.8342, 0.5045], ["Ga", 0.514, 0.0026, 0.513], ["Ga", 0.6638, 0.3258, 0.5158], ["Ga", 0.8443, 0.6675, 0.515], ["Ga", 0.8358, 0.1733, 0.5133], ["N", 0.1673, 0.6718, 0.5009], ["N", 0.3441, 0.0016, 0.5006], ["N", 0.1637, 0.1613, 0.5017], ["N", 0.3373, 0.5016, 0.5019], ["N", 0.497, 0.8277, 0.5004], ["N", 0.5016, 0.3369, 0.5024], ["N", 0.6767, 0.6685, 0.5012], ["N", 0.8356, 0.0059, 0.5004], ["N", 0.6709, 0.1696, 0.5], ["N", 0.8272, 0.4943, 0.5011], ["N", 0.9998, 0.8328, 0.4998], ["N", 0.0061, 0.3352, 0.5], ["Ga", 0.1695, 0.6698, 0.4645], ["Ga", 0.335, 0.9993, 0.4646], ["Ga", 0.1649, 0.166, 0.4651], ["Ga", 0.3343, 0.5004, 0.4662], ["Ga", 0.4973, 0.8326, 0.4644], ["Ga", 0.5021, 0.3356, 0.4656], ["Ga", 0.6678, 0.6641, 0.4649], ["Ga", 0.836, 0.0031, 0.4644], ["Ga", 0.6673, 0.1676, 0.4652], ["Ga", 0.8295, 0.4991, 0.4648], ["Ga", 0.9993, 0.8329, 0.465], ["Ga", 0.0008, 0.3311, 0.4643], ["N", 0.0, 0.5, 0.4533], ["N", 0.1667, 0.8333, 0.4533], ["N", 0.0, 0.0, 0.4533], ["N", 0.1667, 0.3333, 0.4533], ["N", 0.3333, 0.6667, 0.4533], ["N", 0.3333, 0.1667, 0.4533], ["N", 0.5, 0.5, 0.4533], ["N", 0.6667, 0.8333, 0.4533], ["N", 0.5, 0.0, 0.4533], ["N", 0.6667, 0.3333, 0.4533], ["N", 0.8333, 0.6667, 0.4533], ["N", 0.8333, 0.1667, 0.4533], ["Ga", 0.0, 0.5, 0.4176], ["Ga", 0.1667, 0.8333, 0.4176], ["Ga", 0.0, 0.0, 0.4176], ["Ga", 0.1667, 0.3333, 0.4176], ["Ga", 0.3333, 0.6667, 0.4176], ["Ga", 0.3333, 0.1667, 0.4176], ["Ga", 0.5, 0.5, 0.4176], ["Ga", 0.6667, 0.8333, 0.4176], ["Ga", 0.5, 0.0, 0.4176], ["Ga", 0.6667, 0.3333, 0.4176], ["Ga", 0.8333, 0.6667, 0.4176], ["Ga", 0.8333, 0.1667, 0.4176], ["N", 0.1667, 0.6667, 0.4059], ["N", 0.3333, 1.0, 0.4059], ["N", 0.1667, 0.1667, 0.4059], ["N", 0.3333, 0.5, 0.4059], ["N", 0.5, 0.8333, 0.4059], ["N", 0.5, 0.3333, 0.4059], ["N", 0.6667, 0.6667, 0.4059], ["N", 0.8333, 1.0, 0.4059], ["N", 0.6667, 0.1667, 0.4059], ["N", 0.8333, 0.5, 0.4059], ["N", 0.0, 0.8333, 0.4059], ["N", 1.0, 0.3333, 0.4059], ["Ga", 0.1667, 0.6667, 0.3702], ["Ga", 0.3333, 1.0, 0.3702], ["Ga", 0.1667, 0.1667, 0.3702], ["Ga", 0.3333, 0.5, 0.3702], ["Ga", 0.5, 0.8333, 0.3702], ["Ga", 0.5, 0.3333, 0.3702], ["Ga", 0.6667, 0.6667, 0.3702], ["Ga", 0.8333, 1.0, 0.3702], ["Ga", 0.6667, 0.1667, 0.3702], ["Ga", 0.8333, 0.5, 0.3702], ["Ga", 0.0, 0.8333, 0.3702], ["Ga", 1.0, 0.3333, 0.3702], ["N", 0.0, 0.5, 0.3585], ["N", 0.1667, 0.8333, 0.3585], ["N", 0.0, 0.0, 0.3585], ["N", 0.1667, 0.3333, 0.3585], ["N", 0.3333, 0.6667, 0.3585], ["N", 0.3333, 0.1667, 0.3585], ["N", 0.5, 0.5, 0.3585], ["N", 0.6667, 0.8333, 0.3585], ["N", 0.5, 0.0, 0.3585], ["N", 0.6667, 0.3333, 0.3585], ["N", 0.8333, 0.6667, 0.3585], ["N", 0.8333, 0.1667, 0.3585], ["Ga", 0.0, 0.5, 0.3227], ["Ga", 0.1667, 0.8333, 0.3227], ["Ga", 0.0, 0.0, 0.3227], ["Ga", 0.1667, 0.3333, 0.3227], ["Ga", 0.3333, 0.6667, 0.3227], ["Ga", 0.3333, 0.1667, 0.3227], ["Ga", 0.5, 0.5, 0.3227], ["Ga", 0.6667, 0.8333, 0.3227], ["Ga", 0.5, 0.0, 0.3227], ["Ga", 0.6667, 0.3333, 0.3227], ["Ga", 0.8333, 0.6667, 0.3227], ["Ga", 0.8333, 0.1667, 0.3227], ["N", 0.1667, 0.6667, 0.311], ["N", 0.3333, 1.0, 0.311], ["N", 0.1667, 0.1667, 0.311], ["N", 0.3333, 0.5, 0.311], ["N", 0.5, 0.8333, 0.311], ["N", 0.5, 0.3333, 0.311], ["N", 0.6667, 0.6667, 0.311], ["N", 0.8333, 1.0, 0.311], ["N", 0.6667, 0.1667, 0.311], ["N", 0.8333, 0.5, 0.311], ["N", 0.0, 0.8333, 0.311], ["N", 1.0, 0.3333, 0.311], ["H", 0.3333, 1.0, 0.2924], ["H", 0.1667, 0.1667, 0.2924], ["H", 0.3333, 0.5, 0.2924], ["H", 0.5, 0.8333, 0.2924], ["H", 0.6667, 0.6667, 0.2924], ["H", 0.6667, 0.1667, 0.2924], ["H", 0.8333, 0.5, 0.2924], ["H", 0.0, 0.8333, 0.2924], ["H", 1.0, 0.3333, 0.2924], ["Ga", 0.0163, 0.5058, 0.9976], ["Ga", 0.1648, 0.8501, 0.9978], ["Ga", 0.9929, 0.9938, 0.0084], ["Ga", 0.1773, 0.3265, 0.0019], ["Ga", 0.3332, 0.6722, 0.0058], ["Ga", 0.3218, 0.1785, 0.0005], ["Ga", 0.5027, 0.5122, 0.9986], ["Ga", 0.6661, 0.8306, 0.9975], ["Ga", 0.4887, 0.993, 0.9998], ["Ga", 0.6565, 0.3232, 0.9977], ["Ga", 0.8288, 0.6541, 0.9984], ["Ga", 0.8353, 0.1722, 0.997], ["N", 0.1691, 0.6806, 0.0114], ["N", 0.3308, 0.0123, 0.0113], ["N", 0.1566, 0.1575, 0.0159], ["N", 0.3333, 0.5036, 0.0122], ["N", 0.5046, 0.8329, 0.0125], ["N", 0.4972, 0.3403, 0.0105], ["N", 0.6706, 0.6691, 0.0114], ["N", 0.8283, 0.0015, 0.0106], ["N", 0.663, 0.1603, 0.0105], ["N", 0.8355, 0.4891, 0.0099], ["N", 0.9913, 0.8253, 0.0125], ["N", 0.0085, 0.334, 0.0103], ["Ga", 0.1648, 0.668, 0.0476], ["Ga", 0.3328, 0.0015, 0.0469], ["Ga", 0.1674, 0.1667, 0.0502], ["Ga", 0.3343, 0.4998, 0.0482], ["Ga", 0.5026, 0.8349, 0.048], ["Ga", 0.5008, 0.3348, 0.0467], ["Ga", 0.6677, 0.6673, 0.0468], ["Ga", 0.8296, 0.0005, 0.0476], ["Ga", 0.6664, 0.1664, 0.0464], ["Ga", 0.8333, 0.4977, 0.0461], ["Ga", 0.9989, 0.8295, 0.0482], ["Ga", 0.0004, 0.3333, 0.0465], ["N", 0.0, 0.5, 0.0591], ["N", 0.1667, 0.8333, 0.0591], ["N", 0.0, 0.0, 0.0591], ["N", 0.1667, 0.3333, 0.0591], ["N", 0.3333, 0.6667, 0.0591], ["N", 0.3333, 0.1667, 0.0591], ["N", 0.5, 0.5, 0.0591], ["N", 0.6667, 0.8333, 0.0591], ["N", 0.5, 0.0, 0.0591], ["N", 0.6667, 0.3333, 0.0591], ["N", 0.8333, 0.6667, 0.0591], ["N", 0.8333, 0.1667, 0.0591], ["Ga", 0.0, 0.5, 0.0949], ["Ga", 0.1667, 0.8333, 0.0949], ["Ga", 0.0, 0.0, 0.0949], ["Ga", 0.1667, 0.3333, 0.0949], ["Ga", 0.3333, 0.6667, 0.0949], ["Ga", 0.3333, 0.1667, 0.0949], ["Ga", 0.5, 0.5, 0.0949], ["Ga", 0.6667, 0.8333, 0.0949], ["Ga", 0.5, 0.0, 0.0949], ["Ga", 0.6667, 0.3333, 0.0949], ["Ga", 0.8333, 0.6667, 0.0949], ["Ga", 0.8333, 0.1667, 0.0949], ["N", 0.1667, 0.6667, 0.1066], ["N", 0.3333, 1.0, 0.1066], ["N", 0.1667, 0.1667, 0.1066], ["N", 0.3333, 0.5, 0.1066], ["N", 0.5, 0.8333, 0.1066], ["N", 0.5, 0.3333, 0.1066], ["N", 0.6667, 0.6667, 0.1066], ["N", 0.8333, 1.0, 0.1066], ["N", 0.6667, 0.1667, 0.1066], ["N", 0.8333, 0.5, 0.1066], ["N", 0.0, 0.8333, 0.1066], ["N", 1.0, 0.3333, 0.1066], ["Ga", 0.1667, 0.6667, 0.1423], ["Ga", 0.3333, 1.0, 0.1423], ["Ga", 0.1667, 0.1667, 0.1423], ["Ga", 0.3333, 0.5, 0.1423], ["Ga", 0.5, 0.8333, 0.1423], ["Ga", 0.5, 0.3333, 0.1423], ["Ga", 0.6667, 0.6667, 0.1423], ["Ga", 0.8333, 1.0, 0.1423], ["Ga", 0.6667, 0.1667, 0.1423], ["Ga", 0.8333, 0.5, 0.1423], ["Ga", 0.0, 0.8333, 0.1423], ["Ga", 1.0, 0.3333, 0.1423], ["N", 0.0, 0.5, 0.154], ["N", 0.1667, 0.8333, 0.154], ["N", 0.0, 0.0, 0.154], ["N", 0.1667, 0.3333, 0.154], ["N", 0.3333, 0.6667, 0.154], ["N", 0.3333, 0.1667, 0.154], ["N", 0.5, 0.5, 0.154], ["N", 0.6667, 0.8333, 0.154], ["N", 0.5, 0.0, 0.154], ["N", 0.6667, 0.3333, 0.154], ["N", 0.8333, 0.6667, 0.154], ["N", 0.8333, 0.1667, 0.154], ["Ga", 0.0, 0.5, 0.1897], ["Ga", 0.1667, 0.8333, 0.1897], ["Ga", 0.0, 0.0, 0.1897], ["Ga", 0.1667, 0.3333, 0.1897], ["Ga", 0.3333, 0.6667, 0.1897], ["Ga", 0.3333, 0.1667, 0.1897], ["Ga", 0.5, 0.5, 0.1897], ["Ga", 0.6667, 0.8333, 0.1897], ["Ga", 0.5, 0.0, 0.1897], ["Ga", 0.6667, 0.3333, 0.1897], ["Ga", 0.8333, 0.6667, 0.1897], ["Ga", 0.8333, 0.1667, 0.1897], ["N", 0.1667, 0.6667, 0.2014], ["N", 0.3333, 1.0, 0.2014], ["N", 0.1667, 0.1667, 0.2014], ["N", 0.3333, 0.5, 0.2014], ["N", 0.5, 0.8333, 0.2014], ["N", 0.5, 0.3333, 0.2014], ["N", 0.6667, 0.6667, 0.2014], ["N", 0.8333, 1.0, 0.2014], ["N", 0.6667, 0.1667, 0.2014], ["N", 0.8333, 0.5, 0.2014], ["N", 0.0, 0.8333, 0.2014], ["N", 1.0, 0.3333, 0.2014], ["H", 0.3333, 1.0, 0.2201], ["H", 0.1667, 0.1667, 0.2201], ["H", 0.3333, 0.5, 0.2201], ["H", 0.5, 0.8333, 0.2201], ["H", 0.6667, 0.6667, 0.2201], ["H", 0.6667, 0.1667, 0.2201], ["H", 0.8333, 0.5, 0.2201], ["H", 0.0, 0.8333, 0.2201], ["H", 1.0, 0.3333, 0.2201], ["Sr", 0.5718, 0.0403, 0.6427], ["Sr", 0.7677, 0.2032, 0.7603], ["O", 0.8328, 0.939, 0.6972], ["O", 0.9596, 0.9224, 0.6456], ["Nb", 0.7891, 0.8447, 0.8321], ["Sr", 0.1077, 0.6162, 0.8471], ["O", 0.3072, 0.3308, 0.8499], ["O", 0.255, 0.2724, 0.9751], ["O", 0.1794, 0.907, 0.5432], ["O", 0.1646, 0.3252, 0.5469], ["Sr", 0.0835, 0.3198, 0.9461], ["O", 0.956, 0.804, 0.8383], ["O", 0.4341, 0.9196, 0.9696], ["O", 0.0699, 0.3271, 0.6945], ["Sr", 0.2383, 0.4369, 0.8844], ["Sr", 0.5829, 0.812, 0.8786], ["Sr", 0.7448, 0.8866, 0.6251], ["O", 0.0036, 0.3643, 0.8623], ["O", 0.7074, 0.7353, 0.9175], ["Sr", 0.3434, 0.8795, 0.5679], ["O", 0.8438, 0.1352, 0.6449], ["O", 0.1394, 0.6555, 0.6547], ["O", 0.0954, 0.9801, 0.6883], ["O", 0.5174, 0.8051, 0.6474], ["Sr", 0.9145, 0.852, 0.9483], ["Sr", 0.4786, 0.557, 0.6393], ["O", 0.853, 0.5405, 0.6233], ["Sr", 0.3525, 0.1366, 0.6105], ["Sr", 0.9974, 0.1482, 0.5723], ["Sr", 0.7418, 0.5292, 0.8268], ["Sr", 0.722, 0.8059, 0.7584], ["O", 0.2682, 0.0726, 0.8774], ["O", 0.8533, 0.7815, 0.5891], ["Sr", 0.0195, 0.0279, 0.727], ["Sr", 0.6989, 0.4818, 0.5899], ["Nb", 0.3921, 0.2898, 0.8244], ["O", 0.5146, 0.3718, 0.625], ["Nb", 0.2193, 0.0429, 0.9098], ["O", 0.9216, 0.0336, 0.8194], ["O", 0.1372, 0.8841, 0.9664], ["O", 0.5456, 0.0262, 0.6856], ["O", 0.8105, 0.3242, 0.587], ["O", 0.3405, 0.6516, 0.8645], ["Sr", 0.0647, 0.1772, 0.6614], ["Sr", 0.8043, 0.2063, 0.6951], ["O", 0.4175, 0.5225, 0.9204], ["O", 0.6475, 0.2911, 0.5482], ["O", 0.1444, 0.4789, 0.5975], ["O", 0.4823, 0.448, 0.8063], ["Nb", 0.6867, 0.1572, 0.5704], ["O", 0.2126, 0.5764, 0.8119], ["O", 0.5169, 0.7265, 0.7338], ["O", 0.8519, 0.206, 0.5456], ["O", 0.9132, 0.302, 0.7965], ["O", 0.8494, 0.9331, 0.866], ["Sr", 0.8158, 0.1592, 0.8365], ["Nb", 0.068, 0.4964, 0.7893], ["O", 0.5581, 0.9937, 0.5448], ["Sr", 0.6671, 0.7948, 0.5658], ["O", 0.7246, 0.367, 0.908], ["O", 0.6364, 0.8831, 0.8325], ["O", 0.518, 0.6775, 0.6001], ["Sr", 0.9429, 0.3784, 0.625], ["Sr", 0.8429, 0.448, 0.9466], ["Sr", 0.4403, 0.3362, 0.9447], ["O", 0.7258, 0.1849, 0.8757], ["Sr", 0.441, 0.6286, 0.8264], ["Sr", 0.9518, 0.6047, 0.7268], ["O", 0.8783, 0.5213, 0.8686], ["Sr", 0.7451, 0.4951, 0.6599], ["O", 0.3107, 0.9423, 0.6349], ["Nb", 0.0155, 0.844, 0.569], ["Nb", 0.898, 0.8409, 0.677], ["O", 0.1788, 0.1795, 0.9201], ["Sr", 0.3036, 0.6951, 0.6241], ["Sr", 0.3397, 0.5023, 0.5728], ["O", 0.0994, 0.7461, 0.5843], ["O", 0.4902, 0.8076, 0.9251], ["Sr", 0.0489, 0.1801, 0.7861], ["O", 0.2404, 0.1368, 0.8091], ["O", 0.6623, 0.6667, 0.8514], ["O", 0.6805, 0.8338, 0.9639], ["O", 0.4991, 0.5545, 0.966], ["O", 0.5211, 0.0961, 0.5896], ["O", 0.8714, 0.0627, 0.7552], ["O", 0.22, 0.4605, 0.6541], ["Sr", 0.6127, 0.0706, 0.944], ["O", 0.7634, 0.7423, 0.8017], ["O", 0.9419, 0.8106, 0.7487], ["Sr", 0.8548, 0.7259, 0.8822], ["O", 0.937, 0.9442, 0.5456], ["O", 0.9988, 0.4028, 0.9124], ["O", 0.9148, 0.4175, 0.6708], ["O", 0.5425, 0.5533, 0.5476], ["O", 0.3009, 0.6657, 0.5474], ["O", 0.8289, 0.6368, 0.9655], ["Sr", 0.5741, 0.8223, 0.6919], ["Sr", 0.0922, 0.0553, 0.8489], ["O", 0.7091, 0.7048, 0.6634], ["O", 0.8507, 0.192, 0.9637], ["Sr", 0.5307, 0.2218, 0.8809], ["O", 0.3945, 0.0891, 0.9224], ["O", 0.0706, 0.8584, 0.9132], ["O", 0.1822, 0.6343, 0.7034], ["O", 0.9222, 0.6914, 0.686], ["O", 0.1235, 0.0153, 0.5865], ["O", 0.9586, 0.5657, 0.8084], ["Sr", 0.2615, 0.8807, 0.6787], ["Nb", 0.1101, 0.5016, 0.6771], ["O", 0.0805, 0.528, 0.9656], ["Sr", 0.2437, 0.7751, 0.9447], ["Sr", 0.0074, 0.7849, 0.79], ["Sr", 0.2777, 0.5831, 0.7394], ["O", 0.5425, 0.2751, 0.8372], ["O", 0.9001, 0.6644, 0.5464], ["Sr", 0.041, 0.7727, 0.6264], ["Sr", 0.0288, 0.51, 0.565], ["Nb", 0.8702, 0.3669, 0.8862], ["O", 0.7428, 0.033, 0.5855], ["Nb", 0.5528, 0.6895, 0.9373], ["O", 0.814, 0.353, 0.7292], ["O", 0.6165, 0.2878, 0.965], ["O", 0.1539, 0.4108, 0.7703], ["O", 0.099, 0.6276, 0.7641]]}, "structure_after_r2scan": {"lattice_angstrom": [[9.567, 5.524, 0.0], [-9.567, 5.524, 0.0], [0.0, 0.0, 54.75]], "sites_fractional": [["Ga", 0.9986, 0.4997, 0.505], ["Ga", 0.1659, 0.8405, 0.513], ["Ga", 0.9934, 0.9907, 0.5138], ["Ga", 0.171, 0.3323, 0.5145], ["Ga", 0.3273, 0.6609, 0.5151], ["Ga", 0.3334, 0.1632, 0.5085], ["Ga", 0.505, 0.5074, 0.5162], ["Ga", 0.6689, 0.8337, 0.5054], ["Ga", 0.5127, 0.0005, 0.5135], ["Ga", 0.6606, 0.3229, 0.5154], ["Ga", 0.843, 0.6661, 0.5148], ["Ga", 0.8351, 0.1739, 0.5136], ["N", 0.1661, 0.6714, 0.5008], ["N", 0.3431, 0.0006, 0.5009], ["N", 0.1631, 0.1595, 0.5015], ["N", 0.336, 0.5003, 0.5018], ["N", 0.4961, 0.8259, 0.5006], ["N", 0.4996, 0.3362, 0.5023], ["N", 0.6756, 0.6678, 0.5012], ["N", 0.8347, 0.0059, 0.5006], ["N", 0.6692, 0.167, 0.5], ["N", 0.826, 0.4922, 0.5011], ["N", 0.9992, 0.8321, 0.4998], ["N", 0.0061, 0.335, 0.5003], ["Ga", 0.1691, 0.6697, 0.4648], ["Ga", 0.3351, 0.9995, 0.4651], ["Ga", 0.1651, 0.1657, 0.4654], ["Ga", 0.3341, 0.5002, 0.4664], ["Ga", 0.4972, 0.8323, 0.4648], ["Ga", 0.5013, 0.3353, 0.4659], ["Ga", 0.6678, 0.6643, 0.4652], ["Ga", 0.8357, 0.0031, 0.4648], ["Ga", 0.667, 0.1671, 0.4654], ["Ga", 0.8296, 0.4988, 0.465], ["Ga", 0.9995, 0.8331, 0.4652], ["Ga", 0.001, 0.3314, 0.4647], ["N", 0.0, 0.5, 0.4533], ["N", 0.1667, 0.8333, 0.4533], ["N", 0.0, 0.0, 0.4533], ["N", 0.1667, 0.3333, 0.4533], ["N", 0.3333, 0.6667, 0.4533], ["N", 0.3333, 0.1667, 0.4533], ["N", 0.5, 0.5, 0.4533], ["N", 0.6667, 0.8333, 0.4533], ["N", 0.5, 0.0, 0.4533], ["N", 0.6667, 0.3333, 0.4533], ["N", 0.8333, 0.6667, 0.4533], ["N", 0.8333, 0.1667, 0.4533], ["Ga", 0.0, 0.5, 0.4176], ["Ga", 0.1667, 0.8333, 0.4176], ["Ga", 0.0, 0.0, 0.4176], ["Ga", 0.1667, 0.3333, 0.4176], ["Ga", 0.3333, 0.6667, 0.4176], ["Ga", 0.3333, 0.1667, 0.4176], ["Ga", 0.5, 0.5, 0.4176], ["Ga", 0.6667, 0.8333, 0.4176], ["Ga", 0.5, 0.0, 0.4176], ["Ga", 0.6667, 0.3333, 0.4176], ["Ga", 0.8333, 0.6667, 0.4176], ["Ga", 0.8333, 0.1667, 0.4176], ["N", 0.1667, 0.6667, 0.4059], ["N", 0.3333, 1.0, 0.4059], ["N", 0.1667, 0.1667, 0.4059], ["N", 0.3333, 0.5, 0.4059], ["N", 0.5, 0.8333, 0.4059], ["N", 0.5, 0.3333, 0.4059], ["N", 0.6667, 0.6667, 0.4059], ["N", 0.8333, 1.0, 0.4059], ["N", 0.6667, 0.1667, 0.4059], ["N", 0.8333, 0.5, 0.4059], ["N", 0.0, 0.8333, 0.4059], ["N", 1.0, 0.3333, 0.4059], ["Ga", 0.1667, 0.6667, 0.3702], ["Ga", 0.3333, 1.0, 0.3702], ["Ga", 0.1667, 0.1667, 0.3702], ["Ga", 0.3333, 0.5, 0.3702], ["Ga", 0.5, 0.8333, 0.3702], ["Ga", 0.5, 0.3333, 0.3702], ["Ga", 0.6667, 0.6667, 0.3702], ["Ga", 0.8333, 1.0, 0.3702], ["Ga", 0.6667, 0.1667, 0.3702], ["Ga", 0.8333, 0.5, 0.3702], ["Ga", 0.0, 0.8333, 0.3702], ["Ga", 1.0, 0.3333, 0.3702], ["N", 0.0, 0.5, 0.3585], ["N", 0.1667, 0.8333, 0.3585], ["N", 0.0, 0.0, 0.3585], ["N", 0.1667, 0.3333, 0.3585], ["N", 0.3333, 0.6667, 0.3585], ["N", 0.3333, 0.1667, 0.3585], ["N", 0.5, 0.5, 0.3585], ["N", 0.6667, 0.8333, 0.3585], ["N", 0.5, 0.0, 0.3585], ["N", 0.6667, 0.3333, 0.3585], ["N", 0.8333, 0.6667, 0.3585], ["N", 0.8333, 0.1667, 0.3585], ["Ga", 0.0, 0.5, 0.3227], ["Ga", 0.1667, 0.8333, 0.3227], ["Ga", 0.0, 0.0, 0.3227], ["Ga", 0.1667, 0.3333, 0.3227], ["Ga", 0.3333, 0.6667, 0.3227], ["Ga", 0.3333, 0.1667, 0.3227], ["Ga", 0.5, 0.5, 0.3227], ["Ga", 0.6667, 0.8333, 0.3227], ["Ga", 0.5, 0.0, 0.3227], ["Ga", 0.6667, 0.3333, 0.3227], ["Ga", 0.8333, 0.6667, 0.3227], ["Ga", 0.8333, 0.1667, 0.3227], ["N", 0.1667, 0.6667, 0.311], ["N", 0.3333, 1.0, 0.311], ["N", 0.1667, 0.1667, 0.311], ["N", 0.3333, 0.5, 0.311], ["N", 0.5, 0.8333, 0.311], ["N", 0.5, 0.3333, 0.311], ["N", 0.6667, 0.6667, 0.311], ["N", 0.8333, 1.0, 0.311], ["N", 0.6667, 0.1667, 0.311], ["N", 0.8333, 0.5, 0.311], ["N", 0.0, 0.8333, 0.311], ["N", 1.0, 0.3333, 0.311], ["H", 0.3333, 1.0, 0.2924], ["H", 0.1667, 0.1667, 0.2924], ["H", 0.3333, 0.5, 0.2924], ["H", 0.5, 0.8333, 0.2924], ["H", 0.6667, 0.6667, 0.2924], ["H", 0.6667, 0.1667, 0.2924], ["H", 0.8333, 0.5, 0.2924], ["H", 0.0, 0.8333, 0.2924], ["H", 1.0, 0.3333, 0.2924], ["Ga", 0.0166, 0.5061, 0.9977], ["Ga", 0.1643, 0.8493, 0.998], ["Ga", 0.9944, 0.9946, 0.0081], ["Ga", 0.1775, 0.3263, 0.0018], ["Ga", 0.3329, 0.6714, 0.0052], ["Ga", 0.3222, 0.1777, 0.0003], ["Ga", 0.5028, 0.5118, 0.9985], ["Ga", 0.6662, 0.8307, 0.9974], ["Ga", 0.4905, 0.9948, 0.9993], ["Ga", 0.6563, 0.3244, 0.9979], ["Ga", 0.8293, 0.6545, 0.9984], ["Ga", 0.8354, 0.173, 0.9969], ["N", 0.1697, 0.6805, 0.0114], ["N", 0.3314, 0.0118, 0.0113], ["N", 0.1578, 0.1581, 0.0159], ["N", 0.3334, 0.5034, 0.0122], ["N", 0.504, 0.8331, 0.0122], ["N", 0.4967, 0.3402, 0.0107], ["N", 0.6708, 0.6692, 0.0115], ["N", 0.8293, 0.002, 0.0105], ["N", 0.6636, 0.1616, 0.0106], ["N", 0.8358, 0.4896, 0.01], ["N", 0.9913, 0.8256, 0.0126], ["N", 0.0092, 0.3344, 0.0103], ["Ga", 0.1651, 0.6682, 0.0474], ["Ga", 0.333, 0.0018, 0.0467], ["Ga", 0.1675, 0.1668, 0.0501], ["Ga", 0.3343, 0.5, 0.048], ["Ga", 0.5023, 0.8349, 0.0477], ["Ga", 0.5005, 0.3347, 0.0466], ["Ga", 0.6677, 0.6673, 0.0467], ["Ga", 0.8297, 0.0006, 0.0473], ["Ga", 0.6663, 0.1664, 0.0463], ["Ga", 0.8333, 0.4977, 0.046], ["Ga", 0.9987, 0.8295, 0.0481], ["Ga", 0.0005, 0.3333, 0.0464], ["N", 0.0, 0.5, 0.0591], ["N", 0.1667, 0.8333, 0.0591], ["N", 0.0, 0.0, 0.0591], ["N", 0.1667, 0.3333, 0.0591], ["N", 0.3333, 0.6667, 0.0591], ["N", 0.3333, 0.1667, 0.0591], ["N", 0.5, 0.5, 0.0591], ["N", 0.6667, 0.8333, 0.0591], ["N", 0.5, 0.0, 0.0591], ["N", 0.6667, 0.3333, 0.0591], ["N", 0.8333, 0.6667, 0.0591], ["N", 0.8333, 0.1667, 0.0591], ["Ga", 0.0, 0.5, 0.0949], ["Ga", 0.1667, 0.8333, 0.0949], ["Ga", 0.0, 0.0, 0.0949], ["Ga", 0.1667, 0.3333, 0.0949], ["Ga", 0.3333, 0.6667, 0.0949], ["Ga", 0.3333, 0.1667, 0.0949], ["Ga", 0.5, 0.5, 0.0949], ["Ga", 0.6667, 0.8333, 0.0949], ["Ga", 0.5, 0.0, 0.0949], ["Ga", 0.6667, 0.3333, 0.0949], ["Ga", 0.8333, 0.6667, 0.0949], ["Ga", 0.8333, 0.1667, 0.0949], ["N", 0.1667, 0.6667, 0.1066], ["N", 0.3333, 1.0, 0.1066], ["N", 0.1667, 0.1667, 0.1066], ["N", 0.3333, 0.5, 0.1066], ["N", 0.5, 0.8333, 0.1066], ["N", 0.5, 0.3333, 0.1066], ["N", 0.6667, 0.6667, 0.1066], ["N", 0.8333, 1.0, 0.1066], ["N", 0.6667, 0.1667, 0.1066], ["N", 0.8333, 0.5, 0.1066], ["N", 0.0, 0.8333, 0.1066], ["N", 1.0, 0.3333, 0.1066], ["Ga", 0.1667, 0.6667, 0.1423], ["Ga", 0.3333, 1.0, 0.1423], ["Ga", 0.1667, 0.1667, 0.1423], ["Ga", 0.3333, 0.5, 0.1423], ["Ga", 0.5, 0.8333, 0.1423], ["Ga", 0.5, 0.3333, 0.1423], ["Ga", 0.6667, 0.6667, 0.1423], ["Ga", 0.8333, 1.0, 0.1423], ["Ga", 0.6667, 0.1667, 0.1423], ["Ga", 0.8333, 0.5, 0.1423], ["Ga", 0.0, 0.8333, 0.1423], ["Ga", 1.0, 0.3333, 0.1423], ["N", 0.0, 0.5, 0.154], ["N", 0.1667, 0.8333, 0.154], ["N", 0.0, 0.0, 0.154], ["N", 0.1667, 0.3333, 0.154], ["N", 0.3333, 0.6667, 0.154], ["N", 0.3333, 0.1667, 0.154], ["N", 0.5, 0.5, 0.154], ["N", 0.6667, 0.8333, 0.154], ["N", 0.5, 0.0, 0.154], ["N", 0.6667, 0.3333, 0.154], ["N", 0.8333, 0.6667, 0.154], ["N", 0.8333, 0.1667, 0.154], ["Ga", 0.0, 0.5, 0.1897], ["Ga", 0.1667, 0.8333, 0.1897], ["Ga", 0.0, 0.0, 0.1897], ["Ga", 0.1667, 0.3333, 0.1897], ["Ga", 0.3333, 0.6667, 0.1897], ["Ga", 0.3333, 0.1667, 0.1897], ["Ga", 0.5, 0.5, 0.1897], ["Ga", 0.6667, 0.8333, 0.1897], ["Ga", 0.5, 0.0, 0.1897], ["Ga", 0.6667, 0.3333, 0.1897], ["Ga", 0.8333, 0.6667, 0.1897], ["Ga", 0.8333, 0.1667, 0.1897], ["N", 0.1667, 0.6667, 0.2014], ["N", 0.3333, 1.0, 0.2014], ["N", 0.1667, 0.1667, 0.2014], ["N", 0.3333, 0.5, 0.2014], ["N", 0.5, 0.8333, 0.2014], ["N", 0.5, 0.3333, 0.2014], ["N", 0.6667, 0.6667, 0.2014], ["N", 0.8333, 1.0, 0.2014], ["N", 0.6667, 0.1667, 0.2014], ["N", 0.8333, 0.5, 0.2014], ["N", 0.0, 0.8333, 0.2014], ["N", 1.0, 0.3333, 0.2014], ["H", 0.3333, 1.0, 0.2201], ["H", 0.1667, 0.1667, 0.2201], ["H", 0.3333, 0.5, 0.2201], ["H", 0.5, 0.8333, 0.2201], ["H", 0.6667, 0.6667, 0.2201], ["H", 0.6667, 0.1667, 0.2201], ["H", 0.8333, 0.5, 0.2201], ["H", 0.0, 0.8333, 0.2201], ["H", 1.0, 0.3333, 0.2201], ["Sr", 0.5481, 0.0379, 0.6448], ["Sr", 0.7517, 0.1943, 0.7613], ["O", 0.8097, 0.933, 0.6976], ["O", 0.9367, 0.9201, 0.6454], ["Nb", 0.776, 0.8363, 0.8319], ["Sr", 0.09, 0.6127, 0.8475], ["O", 0.2919, 0.3281, 0.8496], ["O", 0.2542, 0.2716, 0.9749], ["O", 0.1784, 0.9057, 0.5438], ["O", 0.1686, 0.3152, 0.5468], ["Sr", 0.0869, 0.3238, 0.9458], ["O", 0.9466, 0.7894, 0.839], ["O", 0.4423, 0.9308, 0.9687], ["O", 0.0551, 0.3294, 0.6955], ["Sr", 0.2295, 0.4347, 0.8841], ["Sr", 0.5757, 0.8134, 0.8783], ["Sr", 0.7251, 0.8946, 0.626], ["O", 0.9942, 0.3589, 0.8625], ["O", 0.7031, 0.729, 0.9179], ["Sr", 0.3375, 0.8688, 0.5688], ["O", 0.8215, 0.1328, 0.646], ["O", 0.1144, 0.6503, 0.6548], ["O", 0.0743, 0.9815, 0.6878], ["O", 0.4957, 0.803, 0.6483], ["Sr", 0.9114, 0.8511, 0.948], ["Sr", 0.4637, 0.5594, 0.6388], ["O", 0.8292, 0.5339, 0.6245], ["Sr", 0.3354, 0.1321, 0.6089], ["Sr", 0.9918, 0.1495, 0.5724], ["Sr", 0.7263, 0.5194, 0.8277], ["Sr", 0.7007, 0.7935, 0.7594], ["O", 0.2611, 0.0673, 0.8771], ["O", 0.8401, 0.7712, 0.5878], ["Sr", 0.9953, 0.0104, 0.7276], ["Sr", 0.683, 0.4824, 0.5897], ["Nb", 0.3805, 0.286, 0.8249], ["O", 0.4805, 0.3755, 0.6185], ["Nb", 0.212, 0.0393, 0.9094], ["O", 0.9134, 0.0208, 0.8186], ["O", 0.138, 0.8873, 0.9669], ["O", 0.5233, 0.0218, 0.687], ["O", 0.7964, 0.3256, 0.5868], ["O", 0.3311, 0.6517, 0.8651], ["Sr", 0.0468, 0.1758, 0.6625], ["Sr", 0.7859, 0.2018, 0.6962], ["O", 0.4098, 0.5222, 0.9211], ["O", 0.629, 0.2783, 0.5473], ["O", 0.1275, 0.4641, 0.5975], ["O", 0.4739, 0.4442, 0.8069], ["Nb", 0.6773, 0.1573, 0.5706], ["O", 0.2004, 0.5793, 0.8127], ["O", 0.4985, 0.7156, 0.7341], ["O", 0.8504, 0.2153, 0.5457], ["O", 0.9053, 0.2919, 0.7968], ["O", 0.8439, 0.9302, 0.8655], ["Sr", 0.8143, 0.1538, 0.836], ["Nb", 0.056, 0.4887, 0.7901], ["O", 0.5548, 0.9849, 0.5452], ["Sr", 0.6527, 0.798, 0.5663], ["O", 0.709, 0.3236, 0.9107], ["O", 0.6267, 0.877, 0.832], ["O", 0.4983, 0.6916, 0.5996], ["Sr", 0.9237, 0.3737, 0.6257], ["Sr", 0.8454, 0.4492, 0.9464], ["Sr", 0.4373, 0.3349, 0.9439], ["O", 0.7206, 0.1685, 0.8751], ["Sr", 0.4245, 0.6207, 0.827], ["Sr", 0.9323, 0.5944, 0.7275], ["O", 0.8575, 0.5048, 0.8717], ["Sr", 0.7359, 0.4977, 0.6624], ["O", 0.2925, 0.9401, 0.6351], ["Nb", 0.0059, 0.8393, 0.569], ["Nb", 0.8768, 0.8394, 0.677], ["O", 0.1786, 0.1794, 0.9202], ["Sr", 0.2832, 0.6937, 0.6247], ["Sr", 0.3319, 0.4938, 0.5745], ["O", 0.0904, 0.7432, 0.585], ["O", 0.4903, 0.8084, 0.9252], ["Sr", 0.0392, 0.1725, 0.7854], ["O", 0.2337, 0.1337, 0.8089], ["O", 0.6521, 0.6625, 0.8523], ["O", 0.6806, 0.8312, 0.964], ["O", 0.4982, 0.5516, 0.9661], ["O", 0.511, 0.0914, 0.5894], ["O", 0.8535, 0.0522, 0.756], ["O", 0.2025, 0.4605, 0.6546], ["Sr", 0.6172, 0.0882, 0.942], ["O", 0.7494, 0.729, 0.8025], ["O", 0.9204, 0.7961, 0.7495], ["Sr", 0.8471, 0.7232, 0.882], ["O", 0.9325, 0.9422, 0.5453], ["O", 0.9955, 0.3973, 0.9124], ["O", 0.8957, 0.4133, 0.6719], ["O", 0.5373, 0.5569, 0.5478], ["O", 0.2897, 0.656, 0.5473], ["O", 0.8319, 0.6376, 0.9657], ["Sr", 0.5509, 0.8175, 0.6931], ["Sr", 0.0837, 0.0409, 0.8478], ["O", 0.691, 0.7007, 0.6632], ["O", 0.8518, 0.1967, 0.9637], ["Sr", 0.5234, 0.1992, 0.8802], ["O", 0.3825, 0.0739, 0.9222], ["O", 0.0631, 0.8559, 0.913], ["O", 0.1672, 0.6341, 0.7035], ["O", 0.9058, 0.694, 0.6872], ["O", 0.1078, 0.0095, 0.5867], ["O", 0.9394, 0.5489, 0.8095], ["Sr", 0.237, 0.8749, 0.6791], ["Nb", 0.0927, 0.5, 0.6775], ["O", 0.0815, 0.5286, 0.9659], ["Sr", 0.2525, 0.7906, 0.9436], ["Sr", 0.9881, 0.767, 0.7899], ["Sr", 0.2591, 0.5691, 0.7386], ["O", 0.5282, 0.2679, 0.8382], ["O", 0.901, 0.6607, 0.5457], ["Sr", 0.0189, 0.7697, 0.6264], ["Sr", 0.0172, 0.5067, 0.5656], ["Nb", 0.8612, 0.3515, 0.8867], ["O", 0.7396, 0.0377, 0.5852], ["Nb", 0.5497, 0.6883, 0.9374], ["O", 0.7954, 0.3444, 0.7303], ["O", 0.6172, 0.2932, 0.9653], ["O", 0.1479, 0.408, 0.7717], ["O", 0.0763, 0.6138, 0.7647]]}, "definitions": "The barrier for holes is the channel's valence edge less the insulator's, and that for electrons is the insulator's conduction edge less the channel's. By our own rule, the glass's valence edge passes over one filled level for every 20 anions, which in oxides usually puts it 0.2 to 0.7 eV under the highest, and with nitrogen can put it further. Its conduction edge passes over up to as many empty levels that are spread over fewer than ten atoms.", "run_times": ["r²SCAN and HSE06 on the channel's crystal (4 atoms): 11 s on 16 vCPUs (Intel Xeon).", "melt, quench and vibrations of the glass with PET-MAD, 6 runs (92 atoms): 644 to 1,434 s each on 4 vCPUs (AMD EPYC, Intel Xeon).", "r²SCAN relaxation of the glass in the DFT code, 6 runs (92 atoms): 172 to 766 s each on 16 vCPUs (AMD EPYC, Intel Xeon).", "levels of the glass in the DFT code, once with HSE06 and twice with dielectric-dependent PBE0, 6 runs (92 atoms): 350 to 508 s each on 16 vCPUs (AMD EPYC, Intel Xeon).", "melt and quench of the insulator on the channel with PET-MAD, 10 runs (292 atoms): 1,254 to 6,199 s each on 16 vCPUs (AMD EPYC).", "r²SCAN relaxation of the stack in the DFT code, 10 runs (382 atoms): 748 to 1,547 s each on 16 vCPUs (Intel Xeon)."]}